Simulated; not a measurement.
{"formula": "CoNi4Ga5", "space_group": "P4/mmm", "property": "electric field gradients and quadrupole couplings", "method": {"name": "r²SCAN", "program": "our DFT code", "known_error": "In our tests on 74 crystals, none a known magnet or with a U, 83 quadrupole couplings lay typically 10% from the measured ones, but small ones can be far off, and in four salts with nearly degenerate d orbitals Fe's Mössbauer splittings were mostly 1.6 to 3 times too large."}, "notes": ["The gradients are for atoms at rest. Vzz is the tensor's principal value of largest size. A coupling is the size of eQVzz/h, for the isotope's tabulated quadrupole moment Q (Stone, IAEA, INDC(NDS)-0833, 2021). A site's number counts its element's sites in the structure's order.", "The gradients are those of the magnetic state, whose order, uneven filling of the orbitals or slight distortion can give a site a gradient or an asymmetry that the structure's symmetry forbids. Where it makes a site's atoms differ, the largest is given. An NQR line leaves out the hyperfine field of that order, which would split it.", "The remaining notes are on the crystal's structure and ground state.", "r²SCAN puts the magnetic metals Cr, Fe and Co too low in energy beside many of their compounds, so one that has been made can seem unstable, most of all where that element is among its competing phases.", "r²SCAN can give a metal moments that are too large, or that the real one lacks, and can choose the wrong order."], "caution": "Some of these results are doubtful; see the notes after them.", "structure": {"cell": {"a": 2.888, "c": 14.245}, "sites": [["Co", "1a", 0, 0, 0], ["Ni", "2g", 0, 0, 0.1992], ["Ni", "2g", 0, 0, 0.3987], ["Ga", "1d", 0.5, 0.5, 0.5], ["Ga", "2h", 0.5, 0.5, 0.0979], ["Ga", "2h", 0.5, 0.5, 0.2994]], "relaxed_in": "r²SCAN", "starting_structure": "a calculated one from the Alexandria database"}, "values": {"sites": {"Co": {"Vzz_1e21_V_per_m2": null}, "Ni1": {"Vzz_1e21_V_per_m2": -0.41, "asymmetry": 0.0, "isotope": "61Ni", "quadrupole_coupling_size_MHz": 1.6, "highest_NQR_line_MHz": 0.801}, "Ni2": {"Vzz_1e21_V_per_m2": null}, "Ga1": {"Vzz_1e21_V_per_m2": -0.35, "asymmetry": 0.0, "Vzz_axis": "along c", "isotope": "69Ga", "quadrupole_coupling_size_MHz": 1.43, "highest_NQR_line_MHz": 0.713}, "Ga2": {"Vzz_1e21_V_per_m2": 0.55, "asymmetry": 0.0, "Vzz_axis": "along c", "isotope": "69Ga", "quadrupole_coupling_size_MHz": 2.28, "highest_NQR_line_MHz": 1.14}, "Ga3": {"Vzz_1e21_V_per_m2": 0.11, "asymmetry": 0.0, "Vzz_axis": "along c", "isotope": "69Ga", "quadrupole_coupling_size_MHz": 0.449, "highest_NQR_line_MHz": 0.225}}}, "ground_state": {"method": "r²SCAN", "program": "our DFT code", "energy_above_hull_meV_per_atom": 49, "magnetic_order": "ferromagnetic"}, "notes_on_the_results": {"notes": ["In 10²¹ V/m², Vzz comes out as −0.25 (asymmetry 0.00) at Co and −0.29 (asymmetry 0.00) at Ni2. That isn't given as a value, since it changes much with the k-points.", "At Ga1, a coarser mesh of k-points changes the gradient by 12%.", "At Ga3, a coarser mesh of k-points changes the gradient by 21%.", "By Löwdin's projections, Ga1's p orbital along the axis of Vzz holds 0.82 electrons, and the two across it 0.82 each on average; Ga2's p orbital along the axis of Vzz holds 0.81 electrons, and the two across it 0.82 each on average; Ga3's p orbital along the axis of Vzz holds 0.82 electrons, and the two across it 0.83 each on average. These counts move charge from anions to cations, so they compare only between sites with like neighbours, and to about 0.03 electron. In our tests an imbalance of under 0.2 electron followed the gradient poorly.", "The gradient at Ni1 is less sure than the known error says. In our repeats of gradients over 0.3 × 10²¹ V/m² that passed our other checks, our DFT code's and VASP's sizes differed by over a quarter at 17 of 48 sites of Ni and 12 of 44 of Ir, against 4% of all others.", "At Ni1, a coarser mesh of k-points may change the gradient by up to a quarter, or by 0.04 × 10²¹ V/m² where it is small."]}, "run_times": {"this_property": ["Our DFT code, r²SCAN single point with electric field gradients, 2 runs (10 atoms, spin-polarised): 45 s (1,452 k-points) and 1.8 min (3,136 k-points) on 16 vCPUs (AMD EPYC).", "Our DFT code, r²SCAN single point (10 atoms, 784 k-points, spin-polarised): 51 s on 16 vCPUs (AMD EPYC).", "Together these used 55 vCPU-minutes."]}}